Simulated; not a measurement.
{"formula": "Co4ZnSi3", "space_group": "R3", "property": "surface energy and work function", "of": {"face": "(1 0 -1 1)", "terminations": ["CoSi, with CoSi at 0.88 Å and Co at 2.12 Å beneath it as cut", "CoZn, with Si at 0.84 Å beneath it as cut"]}, "method": {"name": "r²SCAN on a slab", "program": "dft", "known_error": "In our r²SCAN tests on four faces of Fe and Ni, work functions were 0.25 to 1.0 eV too low, and Fe's mean surface energy matched measurement; other magnets' are untested."}, "notes": ["The slab was started in the crystal's magnetic order, and no other was tried at the face.", "The surface stress is rough: in our test on one face of a metal, it went from 0.8 to 1.9 N/m with the mesh and the thickness.", "The moments are sizes, for each element's outermost atoms, however deep those lie. Each is within a sphere whose radius is about 0.4 of its atom's shortest bond, so a change in that bond at the face changes the value by that alone.", "The cut breaks 20.2 Co–Co (2.64 to 2.81 Å), 20.2 Co–Si (2.26 to 2.48 Å), 15.2 Zn–Si (2.72 to 2.73 Å) and 10.1 Co–Zn (2.38 to 2.46 Å) bonds per nm², for the two new faces together.", "The slab's two sides differ, so its energy and stress are their means, and any pair of numbers is in the order of the terminations.", "The slab is bare and stoichiometric. A learned potential (PET-OMat) chose its cut and starting positions, from which r²SCAN relaxed it, with its middle held. A reconstruction may have been missed, and no other thickness was tried.", "The remaining notes are on the crystal's structure and ground state.", "r²SCAN puts the magnetic metals Cr, Fe and Co too low in energy beside many of their compounds, so one that has been made can seem unstable, most of all where that element is among its competing phases.", "r²SCAN can give a metal moments that are too large, or that the real one lacks, and can choose the wrong order."], "structure": {"cell": {"a": 6.229, "c": 7.838}, "sites": [["Co", "3a", 0, 0, 0], ["Co", "9b", 0.0129, 0.2571, 0.466], ["Zn", "3a", 0, 0, 0.6966], ["Si", "9b", 0.1005, 0.7102, 0.9038]], "relaxed_in": "r²SCAN", "starting_structure": "a calculated one, made by putting other elements into a structure from the Materials Project or the Crystallography Open Database and relaxing it with the learned potential PET-OMat", "slab": {"atoms": 24, "thickness_A": 13.3, "surface_cell": {"a": 4.45, "b": 4.45, "gamma": 91.0}}}, "values": {"mean_surface_energy_J_per_m2": 2.02, "work_function_eV": [4.61, 4.28], "mean_tensile_surface_stress_averaged_over_directions_N_per_m": 2.1, "outer_atoms_move_out_from_slab_middle_A": [{"Co": -0.15, "Si": -0.11}, {"Zn": 0.12, "Co": -0.26}], "moment_within_spheres_of_topmost_atoms_μB": [{"Co": 0.79}, {"Co": 1.38}], "their_moment_within_spheres_in_the_crystal_μB": [{"Co": 0.49}, {"Co": 0.69}]}, "ground_state": {"method": "r²SCAN", "program": "dft", "energy_above_hull_meV_per_atom": 31, "magnetic_order": "ferromagnetic"}, "run_times": {"this_property": ["The learned potential PET-OMat, first guess at the structure, which DFT may not use (8 atoms): 8 s on 4 vCPUs (AMD EPYC).", "The learned potential PET-OMat, screening and relaxations of candidate slabs, 3 runs (at most 96 atoms): from 76 s (1 face) to 2.9 min (13 faces) on 16 vCPUs (AMD EPYC), summing to 5.7 min.", "r²SCAN relaxation in a fixed cell, 4 runs (spin-polarised, cell with vacuum): from 3.4 min (32 atoms, 54 k-points, 7 steps) to 7.8 min (32 atoms, 54 k-points, 5 steps) on 16 vCPUs (Intel Xeon), summing to 21 min.", "r²SCAN single point, 5 runs (spin-polarised): from 42 s (8 atoms, 2,457 k-points) to 5.3 min (24 atoms, 169 k-points, cell with vacuum) on 16 vCPUs, summing to 17 min.", "r²SCAN single point, 2 runs (spin-polarised): 6 s (8 atoms, 2,535 k-points) and 10 s (32 atoms, 117 k-points, cell with vacuum) on one H100 GPU.", "Together these used 12 vCPU-hours and 16 s of an H100.", "These runs were for 4 cuts of its faces together."]}}